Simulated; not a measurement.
{"formula": "BaAgP3O9", "space_group": "P2_12_12_1", "property": "infrared spectrum", "method": {"name": "r²SCAN, from the harmonic vibrations at Γ and the Born charges", "program": "dft", "known_error": "In our tests of r²SCAN on 200 measured infrared and Raman lines of 41 crystals, half of the frequencies were within 1.6% and nine in ten within 7%, soft ones worst, but no intensity was compared with a measurement."}, "notes": ["By symmetry, the optical modes are 42A, seen in Raman spectra alone; and 41B1 + 41B2 + 41B3, seen in both Raman and infrared spectra.", "Only a few kinds of bond are examined in naming a mode's motion, so it may also stretch others.", "The lines are at their harmonic, transverse frequencies. Stability away from Γ wasn't calculated. Intensities are areas, averaged over directions and for a mole of the formula as it's written. A relative one has the largest as 100, and is null where symmetry forbids the line. Brackets give the direction of the field that is absorbed. Only the main shares of the kinetic energy are given.", "The remaining notes are on the crystal's structure and ground state.", "r²SCAN puts Cu's and Ag's filled d levels too high, so such a compound's gap is typically 0.8 to 1.5 eV too narrow, and can close."], "structure": {"cell": {"a": 5.91, "b": 11.113, "c": 12.358}, "sites": [["Ag", "4a", 0.1029, 0.0166, 0.3665], ["Ba", "4a", 0.0958, 0.3904, 0.4187], ["P", "4a", 0.0896, 0.2956, 0.6854], ["P", "4a", 0.1055, 0.6537, 0.6432], ["P", "4a", 0.1113, 0.9138, 0.6317], ["O", "4a", -0.0075, 0.0627, 0.9308], ["O", "4a", 0.0139, 1.001, 0.5526], ["O", "4a", 0.0837, 0.1797, 0.763], ["O", "4a", 0.0766, 0.4021, 0.7732], ["O", "4a", 0.1062, 0.7815, 0.5806], ["O", "4a", 0.1154, 0.7979, 0.886], ["O", "4a", 0.1633, 0.0587, 0.1796], ["O", "4a", 0.1733, 0.3673, 0.1978], ["O", "4a", 0.1886, 0.6994, 0.1287]], "relaxed_in": "r²SCAN", "starting_structure": "a measured one from the Crystallography Open Database"}, "values": {"infrared_active_lines": 123, "strongest_line_cm-1": 982, "its_intensity_km_per_mol": 1183, "total_intensity_km_per_mol": 8527, "highest_polar_longitudinal_frequency_cm-1": 1310, "lines": [{"frequency_cm-1": 39, "symmetry": "B1 (∥ c)", "relative_intensity": 0, "raman_active": true, "kinetic_energy": "Ag 47%, O 25%, P 16%"}, {"frequency_cm-1": 39, "symmetry": "A", "relative_intensity": null, "raman_active": true, "kinetic_energy": "Ag 63%, O 20%"}, {"frequency_cm-1": 47, "symmetry": "B1 (∥ c)", "relative_intensity": 0, "raman_active": true, "kinetic_energy": "Ag 58%, Ba 24%"}, {"frequency_cm-1": 48, "symmetry": "B3 (∥ a)", "relative_intensity": 0, "raman_active": true, "kinetic_energy": "Ag 77%, Ba 15%"}, {"frequency_cm-1": 52, "symmetry": "B2 (∥ b)", "relative_intensity": 0, "raman_active": true, "kinetic_energy": "Ag 87%"}, {"frequency_cm-1": 53, "symmetry": "A", "relative_intensity": null, "raman_active": true, "kinetic_energy": "Ag 58%, O 22%"}, {"frequency_cm-1": 55, "symmetry": "A", "relative_intensity": null, "raman_active": true, "kinetic_energy": "Ag 59%, Ba 17%, O 17%"}, {"frequency_cm-1": 60, "symmetry": "B2 (∥ b)", "relative_intensity": 0, "raman_active": true, "kinetic_energy": "O 40%, Ba 36%, P 16%"}, {"frequency_cm-1": 64, "symmetry": "B1 (∥ c)", "relative_intensity": 0, "raman_active": true, "kinetic_energy": "Ag 45%, Ba 33%, O 16%"}, {"frequency_cm-1": 64, "symmetry": "A", "relative_intensity": null, "raman_active": true, "kinetic_energy": "Ba 35%, Ag 28%, O 26%"}, {"frequency_cm-1": 66, "symmetry": "B2 (∥ b)", "relative_intensity": 0, "raman_active": true, "kinetic_energy": "Ag 57%, O 21%"}, {"frequency_cm-1": 66, "symmetry": "B3 (∥ a)", "relative_intensity": 0, "raman_active": true, "kinetic_energy": "Ag 57%, Ba 19%, O 18%"}, {"frequency_cm-1": 71, "symmetry": "A", "relative_intensity": null, "raman_active": true, "kinetic_energy": "O 42%, Ba 25%, P 21%"}, {"frequency_cm-1": 71, "symmetry": "B1 (∥ c)", "relative_intensity": 0, "raman_active": true, "kinetic_energy": "Ba 47%, Ag 28%, O 18%"}, {"frequency_cm-1": 72, "symmetry": "B3 (∥ a)", "relative_intensity": 0, "raman_active": true, "kinetic_energy": "Ba 43%, O 28%, Ag 15%"}, {"frequency_cm-1": 78, "symmetry": "A", "relative_intensity": null, "raman_active": true, "kinetic_energy": "Ba 49%, O 27%, P 16%"}, {"frequency_cm-1": 80, "symmetry": "B1 (∥ c)", "relative_intensity": 0, "raman_active": true, "kinetic_energy": "O 45%, Ag 29%"}, {"frequency_cm-1": 81, "symmetry": "B2 (∥ b)", "relative_intensity": 0, "raman_active": true, "kinetic_energy": "Ba 52%, O 21%, Ag 21%"}, {"frequency_cm-1": 83, "symmetry": "B3 (∥ a)", "relative_intensity": 0, "raman_active": true, "kinetic_energy": "Ag 54%, Ba 20%, O 18%"}, {"frequency_cm-1": 84, "symmetry": "B2 (∥ b)", "relative_intensity": 0, "raman_active": true, "kinetic_energy": "Ba 34%, Ag 28%, O 28%"}, {"frequency_cm-1": 90, "symmetry": "B3 (∥ a)", "relative_intensity": 2, "raman_active": true, "kinetic_energy": "O 47%, Ba 30%, P 18%"}, {"frequency_cm-1": 95, "symmetry": "A", "relative_intensity": null, "raman_active": true, "kinetic_energy": "Ba 38%, O 33%, Ag 18%"}, {"frequency_cm-1": 97, "symmetry": "B1 (∥ c)", "relative_intensity": 0, "raman_active": true, "kinetic_energy": "O 43%, Ba 21%, Ag 19%"}, {"frequency_cm-1": 100, "symmetry": "B2 (∥ b)", "relative_intensity": 0, "raman_active": true, "kinetic_energy": "O 52%, Ag 22%, P 21%"}, {"frequency_cm-1": 101, "symmetry": "B2 (∥ b)", "relative_intensity": 0, "raman_active": true, "kinetic_energy": "O 61%, P 21%"}, {"frequency_cm-1": 102, "symmetry": "B3 (∥ a)", "relative_intensity": 3, "raman_active": true, "kinetic_energy": "O 54%, Ba 32%"}, {"frequency_cm-1": 102, "symmetry": "B3 (∥ a)", "relative_intensity": 1, "raman_active": true, "kinetic_energy": "O 41%, Ag 33%, Ba 15%"}, {"frequency_cm-1": 105, "symmetry": "B2 (∥ b)", "relative_intensity": 0, "raman_active": true, "kinetic_energy": "O 51%, P 26%, Ag 17%"}, {"frequency_cm-1": 106, "symmetry": "A", "relative_intensity": null, "raman_active": true, "kinetic_energy": "O 56%, P 23%, Ba 20%"}, {"frequency_cm-1": 109, "symmetry": "A", "relative_intensity": null, "raman_active": true, "kinetic_energy": "O 42%, Ba 27%, Ag 17%"}, {"frequency_cm-1": 112, "symmetry": "A", "relative_intensity": null, "raman_active": true, "kinetic_energy": "O 40%, Ba 38%, P 17%"}, {"frequency_cm-1": 115, "symmetry": "B1 (∥ c)", "relative_intensity": 3, "raman_active": true, "kinetic_energy": "O 58%, Ba 25%"}, {"frequency_cm-1": 115, "symmetry": "B3 (∥ a)", "relative_intensity": 1, "raman_active": true, "kinetic_energy": "O 60%, P 23%, Ba 16%"}, {"frequency_cm-1": 116, "symmetry": "B1 (∥ c)", "relative_intensity": 0, "raman_active": true, "kinetic_energy": "O 39%, Ba 35%, Ag 15%"}, {"frequency_cm-1": 119, "symmetry": "B2 (∥ b)", "relative_intensity": 0, "raman_active": true, "kinetic_energy": "O 43%, Ba 37%, P 17%"}, {"frequency_cm-1": 122, "symmetry": "B3 (∥ a)", "relative_intensity": 0, "raman_active": true, "kinetic_energy": "O 71%, P 23%", "motion": "turns P₃O₉ groups"}, {"frequency_cm-1": 126, "symmetry": "B1 (∥ c)", "relative_intensity": 1, "raman_active": true, "kinetic_energy": "O 56%, P 28%"}, {"frequency_cm-1": 126, "symmetry": "B2 (∥ b)", "relative_intensity": 4, "raman_active": true, "kinetic_energy": "O 46%, Ba 38%"}, {"frequency_cm-1": 127, "symmetry": "B3 (∥ a)", "relative_intensity": 0, "raman_active": true, "kinetic_energy": "O 43%, Ba 32%, P 22%"}, {"frequency_cm-1": 128, "symmetry": "A", "relative_intensity": null, "raman_active": true, "kinetic_energy": "O 66%, P 20%"}, {"frequency_cm-1": 135, "symmetry": "B1 (∥ c)", "relative_intensity": 8, "raman_active": true, "kinetic_energy": "O 57%, Ba 19%, P 18%"}, {"frequency_cm-1": 137, "symmetry": "B3 (∥ a)", "relative_intensity": 1, "raman_active": true, "kinetic_energy": "O 59%, P 30%", "motion": "shifts P₃O₉ groups"}, {"frequency_cm-1": 143, "symmetry": "B2 (∥ b)", "relative_intensity": 5, "raman_active": true, "kinetic_energy": "O 50%, Ba 25%, P 22%"}, {"frequency_cm-1": 145, "symmetry": "A", "relative_intensity": null, "raman_active": true, "kinetic_energy": "O 79%", "motion": "bends P₃O₉ groups"}, {"frequency_cm-1": 145, "symmetry": "B1 (∥ c)", "relative_intensity": 0, "raman_active": true, "kinetic_energy": "O 69%, P 20%"}, {"frequency_cm-1": 153, "symmetry": "B3 (∥ a)", "relative_intensity": 4, "raman_active": true, "kinetic_energy": "O 57%, Ba 20%, Ag 17%"}, {"frequency_cm-1": 157, "symmetry": "B2 (∥ b)", "relative_intensity": 0, "raman_active": true, "kinetic_energy": "O 76%", "motion": "bends P₃O₉ groups"}, {"frequency_cm-1": 161, "symmetry": "A", "relative_intensity": null, "raman_active": true, "kinetic_energy": "O 62%, Ag 19%, P 17%"}, {"frequency_cm-1": 165, "symmetry": "B1 (∥ c)", "relative_intensity": 2, "raman_active": true, "kinetic_energy": "O 53%, P 20%"}, {"frequency_cm-1": 171, "symmetry": "A", "relative_intensity": null, "raman_active": true, "kinetic_energy": "O 77%", "motion": "bends P₃O₉ groups"}, {"frequency_cm-1": 178, "symmetry": "B1 (∥ c)", "relative_intensity": 0, "raman_active": true, "kinetic_energy": "O 87%", "motion": "bends P₃O₉ groups"}, {"frequency_cm-1": 179, "symmetry": "B3 (∥ a)", "relative_intensity": 1, "raman_active": true, "kinetic_energy": "O 86%", "motion": "bends P₃O₉ groups"}, {"frequency_cm-1": 180, "symmetry": "B2 (∥ b)", "relative_intensity": 0, "raman_active": true, "kinetic_energy": "O 90%", "motion": "bends P₃O₉ groups"}, {"frequency_cm-1": 185, "symmetry": "B3 (∥ a)", "relative_intensity": 0, "raman_active": true, "kinetic_energy": "O 81%", "motion": "bends P₃O₉ groups"}, {"frequency_cm-1": 192, "symmetry": "B1 (∥ c)", "relative_intensity": 0, "raman_active": true, "kinetic_energy": "O 88%", "motion": "bends P₃O₉ groups"}, {"frequency_cm-1": 196, "symmetry": "B2 (∥ b)", "relative_intensity": 0, "raman_active": true, "kinetic_energy": "O 88%", "motion": "bends P₃O₉ groups"}, {"frequency_cm-1": 201, "symmetry": "A", "relative_intensity": null, "raman_active": true, "kinetic_energy": "O 91%", "motion": "bends P₃O₉ groups"}, {"frequency_cm-1": 282, "symmetry": "B2 (∥ b)", "relative_intensity": 0, "raman_active": true, "kinetic_energy": "O 97%", "motion": "bends P₃O₉ groups"}, {"frequency_cm-1": 282, "symmetry": "B1 (∥ c)", "relative_intensity": 0, "raman_active": true, "kinetic_energy": "O 97%", "motion": "bends P₃O₉ groups"}, {"frequency_cm-1": 292, "symmetry": "A", "relative_intensity": null, "raman_active": true, "kinetic_energy": "O 94%", "motion": "bends P₃O₉ groups"}, {"frequency_cm-1": 295, "symmetry": "B3 (∥ a)", "relative_intensity": 0, "raman_active": true, "kinetic_energy": "O 99%", "motion": "bends P₃O₉ groups"}, {"frequency_cm-1": 296, "symmetry": "A", "relative_intensity": null, "raman_active": true, "kinetic_energy": "O 89%", "motion": "bends P₃O₉ groups"}, {"frequency_cm-1": 297, "symmetry": "B1 (∥ c)", "relative_intensity": 0, "raman_active": true, "kinetic_energy": "O 86%", "motion": "bends P₃O₉ groups"}, {"frequency_cm-1": 299, "symmetry": "B3 (∥ a)", "relative_intensity": 0, "raman_active": true, "kinetic_energy": "O 86%", "motion": "bends P₃O₉ groups"}, {"frequency_cm-1": 303, "symmetry": "B1 (∥ c)", "relative_intensity": 1, "raman_active": true, "kinetic_energy": "O 86%", "motion": "bends P₃O₉ groups"}, {"frequency_cm-1": 307, "symmetry": "B2 (∥ b)", "relative_intensity": 0, "raman_active": true, "kinetic_energy": "O 82%, P 17%", "motion": "bends P₃O₉ groups"}, {"frequency_cm-1": 307, "symmetry": "B3 (∥ a)", "relative_intensity": 0, "raman_active": true, "kinetic_energy": "O 81%, P 18%", "motion": "bends P₃O₉ groups"}, {"frequency_cm-1": 309, "symmetry": "A", "relative_intensity": null, "raman_active": true, "kinetic_energy": "O 86%", "motion": "bends P₃O₉ groups"}, {"frequency_cm-1": 312, "symmetry": "B2 (∥ b)", "relative_intensity": 0, "raman_active": true, "kinetic_energy": "O 86%", "motion": "bends P₃O₉ groups"}, {"frequency_cm-1": 318, "symmetry": "B3 (∥ a)", "relative_intensity": 0, "raman_active": true, "kinetic_energy": "O 90%", "motion": "bends P₃O₉ groups"}, {"frequency_cm-1": 319, "symmetry": "B1 (∥ c)", "relative_intensity": 0, "raman_active": true, "kinetic_energy": "O 91%", "motion": "bends P₃O₉ groups"}, {"frequency_cm-1": 320, "symmetry": "A", "relative_intensity": null, "raman_active": true, "kinetic_energy": "O 90%", "motion": "bends P₃O₉ groups"}, {"frequency_cm-1": 321, "symmetry": "B2 (∥ b)", "relative_intensity": 3, "raman_active": true, "kinetic_energy": "O 92%", "motion": "bends P₃O₉ groups"}, {"frequency_cm-1": 332, "symmetry": "A", "relative_intensity": null, "raman_active": true, "kinetic_energy": "O 95%", "motion": "bends P₃O₉ groups"}, {"frequency_cm-1": 337, "symmetry": "B2 (∥ b)", "relative_intensity": 0, "raman_active": true, "kinetic_energy": "O 93%", "motion": "bends P₃O₉ groups"}, {"frequency_cm-1": 341, "symmetry": "B3 (∥ a)", "relative_intensity": 0, "raman_active": true, "kinetic_energy": "O 95%", "motion": "bends P₃O₉ groups"}, {"frequency_cm-1": 345, "symmetry": "B1 (∥ c)", "relative_intensity": 5, "raman_active": true, "kinetic_energy": "O 93%", "motion": "bends P₃O₉ groups"}, {"frequency_cm-1": 357, "symmetry": "A", "relative_intensity": null, "raman_active": true, "kinetic_energy": "O 83%, P 17%", "motion": "bends P₃O₉ groups"}, {"frequency_cm-1": 358, "symmetry": "B1 (∥ c)", "relative_intensity": 0, "raman_active": true, "kinetic_energy": "O 88%", "motion": "bends P₃O₉ groups"}, {"frequency_cm-1": 362, "symmetry": "B2 (∥ b)", "relative_intensity": 0, "raman_active": true, "kinetic_energy": "O 84%", "motion": "bends P₃O₉ groups"}, {"frequency_cm-1": 363, "symmetry": "B3 (∥ a)", "relative_intensity": 0, "raman_active": true, "kinetic_energy": "O 85%", "motion": "bends P₃O₉ groups"}, {"frequency_cm-1": 375, "symmetry": "A", "relative_intensity": null, "raman_active": true, "kinetic_energy": "O 83%, P 17%", "motion": "bends P₃O₉ groups"}, {"frequency_cm-1": 376, "symmetry": "B2 (∥ b)", "relative_intensity": 0, "raman_active": true, "kinetic_energy": "O 83%, P 16%", "motion": "bends P₃O₉ groups"}, {"frequency_cm-1": 378, "symmetry": "B3 (∥ a)", "relative_intensity": 1, "raman_active": true, "kinetic_energy": "O 82%, P 18%", "motion": "bends P₃O₉ groups"}, {"frequency_cm-1": 381, "symmetry": "B1 (∥ c)", "relative_intensity": 0, "raman_active": true, "kinetic_energy": "O 81%, P 19%", "motion": "bends P₃O₉ groups"}, {"frequency_cm-1": 386, "symmetry": "A", "relative_intensity": null, "raman_active": true, "kinetic_energy": "O 79%, P 21%", "motion": "bends P₃O₉ groups"}, {"frequency_cm-1": 386, "symmetry": "B1 (∥ c)", "relative_intensity": 0, "raman_active": true, "kinetic_energy": "O 78%, P 21%", "motion": "bends P₃O₉ groups"}, {"frequency_cm-1": 387, "symmetry": "B2 (∥ b)", "relative_intensity": 5, "raman_active": true, "kinetic_energy": "O 77%, P 23%", "motion": "bends P₃O₉ groups"}, {"frequency_cm-1": 391, "symmetry": "B3 (∥ a)", "relative_intensity": 0, "raman_active": true, "kinetic_energy": "O 81%, P 19%", "motion": "bends P₃O₉ groups"}, {"frequency_cm-1": 454, "symmetry": "B3 (∥ a)", "relative_intensity": 0, "raman_active": true, "kinetic_energy": "P 55%, O 45%", "motion": "bends P₃O₉ groups"}, {"frequency_cm-1": 456, "symmetry": "B1 (∥ c)", "relative_intensity": 0, "raman_active": true, "kinetic_energy": "P 54%, O 46%", "motion": "bends P₃O₉ groups"}, {"frequency_cm-1": 457, "symmetry": "A", "relative_intensity": null, "raman_active": true, "kinetic_energy": "P 52%, O 48%", "motion": "bends P₃O₉ groups"}, {"frequency_cm-1": 458, "symmetry": "B2 (∥ b)", "relative_intensity": 2, "raman_active": true, "kinetic_energy": "P 53%, O 47%", "motion": "bends P₃O₉ groups"}, {"frequency_cm-1": 488, "symmetry": "B2 (∥ b)", "relative_intensity": 32, "raman_active": true, "kinetic_energy": "O 65%, P 35%", "motion": "bends P₃O₉ groups"}, {"frequency_cm-1": 488, "symmetry": "A", "relative_intensity": null, "raman_active": true, "kinetic_energy": "O 65%, P 35%", "motion": "bends P₃O₉ groups"}, {"frequency_cm-1": 495, "symmetry": "B3 (∥ a)", "relative_intensity": 0, "raman_active": true, "kinetic_energy": "O 81%, P 19%", "motion": "bends P₃O₉ groups"}, {"frequency_cm-1": 496, "symmetry": "A", "relative_intensity": null, "raman_active": true, "kinetic_energy": "O 81%, P 19%", "motion": "bends P₃O₉ groups"}, {"frequency_cm-1": 497, "symmetry": "B1 (∥ c)", "relative_intensity": 0, "raman_active": true, "kinetic_energy": "O 81%, P 19%", "motion": "bends P₃O₉ groups"}, {"frequency_cm-1": 498, "symmetry": "B2 (∥ b)", "relative_intensity": 0, "raman_active": true, "kinetic_energy": "O 78%, P 22%", "motion": "bends P₃O₉ groups"}, {"frequency_cm-1": 503, "symmetry": "B3 (∥ a)", "relative_intensity": 0, "raman_active": true, "kinetic_energy": "O 68%, P 32%", "motion": "bends P₃O₉ groups"}, {"frequency_cm-1": 508, "symmetry": "B2 (∥ b)", "relative_intensity": 0, "raman_active": true, "kinetic_energy": "O 70%, P 30%", "motion": "bends P₃O₉ groups"}, {"frequency_cm-1": 509, "symmetry": "B1 (∥ c)", "relative_intensity": 2, "raman_active": true, "kinetic_energy": "O 70%, P 30%", "motion": "bends P₃O₉ groups"}, {"frequency_cm-1": 511, "symmetry": "B1 (∥ c)", "relative_intensity": 18, "raman_active": true, "kinetic_energy": "O 71%, P 29%", "motion": "bends P₃O₉ groups"}, {"frequency_cm-1": 512, "symmetry": "A", "relative_intensity": null, "raman_active": true, "kinetic_energy": "O 68%, P 32%", "motion": "bends P₃O₉ groups"}, {"frequency_cm-1": 515, "symmetry": "B3 (∥ a)", "relative_intensity": 0, "raman_active": true, "kinetic_energy": "O 82%, P 18%", "motion": "bends P₃O₉ groups"}, {"frequency_cm-1": 520, "symmetry": "A", "relative_intensity": null, "raman_active": true, "kinetic_energy": "O 83%, P 16%", "motion": "bends P₃O₉ groups"}, {"frequency_cm-1": 521, "symmetry": "B1 (∥ c)", "relative_intensity": 6, "raman_active": true, "kinetic_energy": "O 79%, P 21%", "motion": "bends P₃O₉ groups"}, {"frequency_cm-1": 524, "symmetry": "B3 (∥ a)", "relative_intensity": 8, "raman_active": true, "kinetic_energy": "O 78%, P 22%", "motion": "bends P₃O₉ groups"}, {"frequency_cm-1": 524, "symmetry": "B2 (∥ b)", "relative_intensity": 0, "raman_active": true, "kinetic_energy": "O 84%, P 15%", "motion": "bends P₃O₉ groups"}, {"frequency_cm-1": 530, "symmetry": "A", "relative_intensity": null, "raman_active": true, "kinetic_energy": "O 86%", "motion": "bends P₃O₉ groups"}, {"frequency_cm-1": 531, "symmetry": "B2 (∥ b)", "relative_intensity": 0, "raman_active": true, "kinetic_energy": "O 87%", "motion": "bends P₃O₉ groups"}, {"frequency_cm-1": 535, "symmetry": "B1 (∥ c)", "relative_intensity": 1, "raman_active": true, "kinetic_energy": "O 88%", "motion": "bends P₃O₉ groups"}, {"frequency_cm-1": 540, "symmetry": "B3 (∥ a)", "relative_intensity": 0, "raman_active": true, "kinetic_energy": "O 83%, P 17%", "motion": "bends P₃O₉ groups"}, {"frequency_cm-1": 630, "symmetry": "A", "relative_intensity": null, "raman_active": true, "kinetic_energy": "O 64%, P 36%", "motion": "bends P₃O₉ groups"}, {"frequency_cm-1": 630, "symmetry": "B2 (∥ b)", "relative_intensity": 0, "raman_active": true, "kinetic_energy": "O 63%, P 37%", "motion": "bends P₃O₉ groups"}, {"frequency_cm-1": 631, "symmetry": "B3 (∥ a)", "relative_intensity": 0, "raman_active": true, "kinetic_energy": "O 67%, P 33%", "motion": "bends P₃O₉ groups"}, {"frequency_cm-1": 632, "symmetry": "B1 (∥ c)", "relative_intensity": 0, "raman_active": true, "kinetic_energy": "O 66%, P 34%", "motion": "bends P₃O₉ groups"}, {"frequency_cm-1": 668, "symmetry": "B2 (∥ b)", "relative_intensity": 0, "raman_active": true, "kinetic_energy": "O 81%, P 19%", "motion": "stretches P–O symmetrically"}, {"frequency_cm-1": 669, "symmetry": "A", "relative_intensity": null, "raman_active": true, "kinetic_energy": "O 81%, P 19%", "motion": "stretches P–O symmetrically"}, {"frequency_cm-1": 673, "symmetry": "B1 (∥ c)", "relative_intensity": 2, "raman_active": true, "kinetic_energy": "O 78%, P 22%", "motion": "stretches P–O symmetrically"}, {"frequency_cm-1": 674, "symmetry": "B3 (∥ a)", "relative_intensity": 9, "raman_active": true, "kinetic_energy": "O 78%, P 22%", "motion": "stretches P–O symmetrically"}, {"frequency_cm-1": 742, "symmetry": "B1 (∥ c)", "relative_intensity": 25, "raman_active": true, "kinetic_energy": "P 55%, O 45%", "motion": "stretches P–O"}, {"frequency_cm-1": 750, "symmetry": "B2 (∥ b)", "relative_intensity": 25, "raman_active": true, "kinetic_energy": "P 53%, O 47%", "motion": "stretches P–O"}, {"frequency_cm-1": 752, "symmetry": "A", "relative_intensity": null, "raman_active": true, "kinetic_energy": "P 53%, O 47%", "motion": "stretches P–O"}, {"frequency_cm-1": 763, "symmetry": "B3 (∥ a)", "relative_intensity": 5, "raman_active": true, "kinetic_energy": "P 52%, O 48%", "motion": "stretches P–O"}, {"frequency_cm-1": 769, "symmetry": "B1 (∥ c)", "relative_intensity": 0, "raman_active": true, "kinetic_energy": "O 52%, P 48%", "motion": "stretches P–O"}, {"frequency_cm-1": 770, "symmetry": "B2 (∥ b)", "relative_intensity": 5, "raman_active": true, "kinetic_energy": "P 55%, O 45%", "motion": "stretches P–O"}, {"frequency_cm-1": 772, "symmetry": "B3 (∥ a)", "relative_intensity": 3, "raman_active": true, "kinetic_energy": "P 50%, O 50%", "motion": "stretches P–O"}, {"frequency_cm-1": 777, "symmetry": "A", "relative_intensity": null, "raman_active": true, "kinetic_energy": "P 54%, O 46%", "motion": "stretches P–O"}, {"frequency_cm-1": 845, "symmetry": "A", "relative_intensity": null, "raman_active": true, "kinetic_energy": "O 86%", "motion": "stretches P–O antisymmetrically"}, {"frequency_cm-1": 845, "symmetry": "B2 (∥ b)", "relative_intensity": 5, "raman_active": true, "kinetic_energy": "O 86%", "motion": "stretches P–O antisymmetrically"}, {"frequency_cm-1": 848, "symmetry": "B3 (∥ a)", "relative_intensity": 0, "raman_active": true, "kinetic_energy": "O 85%", "motion": "stretches P–O antisymmetrically"}, {"frequency_cm-1": 848, "symmetry": "B1 (∥ c)", "relative_intensity": 0, "raman_active": true, "kinetic_energy": "O 86%", "motion": "stretches P–O antisymmetrically"}, {"frequency_cm-1": 950, "symmetry": "B2 (∥ b)", "relative_intensity": 13, "raman_active": true, "kinetic_energy": "O 84%, P 16%", "motion": "stretches P–O"}, {"frequency_cm-1": 958, "symmetry": "B1 (∥ c)", "relative_intensity": 73, "raman_active": true, "kinetic_energy": "O 84%, P 16%", "motion": "stretches P–O"}, {"frequency_cm-1": 958, "symmetry": "A", "relative_intensity": null, "raman_active": true, "kinetic_energy": "O 82%, P 18%", "motion": "stretches P–O"}, {"frequency_cm-1": 964, "symmetry": "A", "relative_intensity": null, "raman_active": true, "kinetic_energy": "O 82%, P 18%", "motion": "stretches P–O"}, {"frequency_cm-1": 982, "symmetry": "B2 (∥ b)", "relative_intensity": 100, "raman_active": true, "kinetic_energy": "O 85%, P 15%", "motion": "stretches P–O"}, {"frequency_cm-1": 989, "symmetry": "B3 (∥ a)", "relative_intensity": 2, "raman_active": true, "kinetic_energy": "O 75%, P 24%", "motion": "stretches P–O"}, {"frequency_cm-1": 992, "symmetry": "B3 (∥ a)", "relative_intensity": 25, "raman_active": true, "kinetic_energy": "O 87%", "motion": "stretches P–O"}, {"frequency_cm-1": 1027, "symmetry": "B1 (∥ c)", "relative_intensity": 0, "raman_active": true, "kinetic_energy": "O 82%, P 18%", "motion": "stretches P–O"}, {"frequency_cm-1": 1076, "symmetry": "A", "relative_intensity": null, "raman_active": true, "kinetic_energy": "O 77%, P 23%", "motion": "stretches P–O symmetrically"}, {"frequency_cm-1": 1077, "symmetry": "B1 (∥ c)", "relative_intensity": 27, "raman_active": true, "kinetic_energy": "O 75%, P 25%", "motion": "stretches P–O symmetrically"}, {"frequency_cm-1": 1079, "symmetry": "B3 (∥ a)", "relative_intensity": 0, "raman_active": true, "kinetic_energy": "O 80%, P 20%", "motion": "stretches P–O symmetrically"}, {"frequency_cm-1": 1082, "symmetry": "B2 (∥ b)", "relative_intensity": 0, "raman_active": true, "kinetic_energy": "O 75%, P 25%", "motion": "stretches P–O symmetrically"}, {"frequency_cm-1": 1085, "symmetry": "A", "relative_intensity": null, "raman_active": true, "kinetic_energy": "O 75%, P 25%", "motion": "stretches P–O symmetrically"}, {"frequency_cm-1": 1086, "symmetry": "B2 (∥ b)", "relative_intensity": 44, "raman_active": true, "kinetic_energy": "O 76%, P 24%", "motion": "stretches P–O symmetrically"}, {"frequency_cm-1": 1103, "symmetry": "B1 (∥ c)", "relative_intensity": 0, "raman_active": true, "kinetic_energy": "O 71%, P 29%", "motion": "stretches P–O"}, {"frequency_cm-1": 1104, "symmetry": "B3 (∥ a)", "relative_intensity": 11, "raman_active": true, "kinetic_energy": "O 69%, P 31%", "motion": "stretches P–O"}, {"frequency_cm-1": 1145, "symmetry": "B1 (∥ c)", "relative_intensity": 5, "raman_active": true, "kinetic_energy": "O 67%, P 33%", "motion": "stretches P–O symmetrically"}, {"frequency_cm-1": 1146, "symmetry": "B2 (∥ b)", "relative_intensity": 0, "raman_active": true, "kinetic_energy": "O 67%, P 33%", "motion": "stretches P–O symmetrically"}, {"frequency_cm-1": 1155, "symmetry": "B3 (∥ a)", "relative_intensity": 19, "raman_active": true, "kinetic_energy": "O 66%, P 34%", "motion": "stretches P–O symmetrically"}, {"frequency_cm-1": 1158, "symmetry": "A", "relative_intensity": null, "raman_active": true, "kinetic_energy": "O 66%, P 34%", "motion": "stretches P–O symmetrically"}, {"frequency_cm-1": 1212, "symmetry": "A", "relative_intensity": null, "raman_active": true, "kinetic_energy": "O 55%, P 45%", "motion": "stretches P–O antisymmetrically"}, {"frequency_cm-1": 1212, "symmetry": "B3 (∥ a)", "relative_intensity": 60, "raman_active": true, "kinetic_energy": "O 55%, P 45%", "motion": "stretches P–O antisymmetrically"}, {"frequency_cm-1": 1219, "symmetry": "B1 (∥ c)", "relative_intensity": 9, "raman_active": true, "kinetic_energy": "O 55%, P 45%", "motion": "stretches P–O antisymmetrically"}, {"frequency_cm-1": 1221, "symmetry": "B2 (∥ b)", "relative_intensity": 0, "raman_active": true, "kinetic_energy": "O 55%, P 45%", "motion": "stretches P–O antisymmetrically"}, {"frequency_cm-1": 1228, "symmetry": "A", "relative_intensity": null, "raman_active": true, "kinetic_energy": "O 54%, P 46%", "motion": "stretches P–O antisymmetrically"}, {"frequency_cm-1": 1229, "symmetry": "B1 (∥ c)", "relative_intensity": 18, "raman_active": true, "kinetic_energy": "O 54%, P 46%", "motion": "stretches P–O antisymmetrically"}, {"frequency_cm-1": 1238, "symmetry": "B2 (∥ b)", "relative_intensity": 9, "raman_active": true, "kinetic_energy": "O 54%, P 46%", "motion": "stretches P–O antisymmetrically"}, {"frequency_cm-1": 1240, "symmetry": "B3 (∥ a)", "relative_intensity": 8, "raman_active": true, "kinetic_energy": "O 55%, P 45%", "motion": "stretches P–O antisymmetrically"}, {"frequency_cm-1": 1258, "symmetry": "A", "relative_intensity": null, "raman_active": true, "kinetic_energy": "O 54%, P 46%", "motion": "stretches P–O antisymmetrically"}, {"frequency_cm-1": 1261, "symmetry": "B1 (∥ c)", "relative_intensity": 29, "raman_active": true, "kinetic_energy": "O 54%, P 46%", "motion": "stretches P–O antisymmetrically"}, {"frequency_cm-1": 1271, "symmetry": "B2 (∥ b)", "relative_intensity": 6, "raman_active": true, "kinetic_energy": "O 54%, P 46%", "motion": "stretches P–O antisymmetrically"}, {"frequency_cm-1": 1275, "symmetry": "B3 (∥ a)", "relative_intensity": 44, "raman_active": true, "kinetic_energy": "O 54%, P 46%", "motion": "stretches P–O antisymmetrically"}]}, "ground_state": {"method": "r²SCAN", "program": "dft", "energy_above_hull_meV_per_atom": 0, "magnetic_order": "none"}, "notes_on_the_results": {"notes": ["The Born charges, as means over directions and each element's atoms, are 1.37 for Ag, 2.77 for Ba, 3.40 for P and −1.59 for O. A line's dipole needn't follow from the mean Born charges, since their principal values run from −3.06 to −0.82 for O."]}, "run_times": {"this_property": ["r²SCAN DFPT Γ-point phonons, permittivity and Born charges with their ground state (56 atoms, 12 k-points, further k-points of its own for the field's response): 6.8 min on 16 vCPUs (AMD EPYC)."]}}